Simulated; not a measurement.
{"formula": "Pd5SbP", "space_group": "P4/mmm", "property": "Mössbauer parameters", "of": {"nucleus": "121Sb"}, "method": {"name": "r²SCAN", "program": "dft", "known_error": "In our tests its isomer shifts missed 16 measured ones by 0.5 mm/s on average, and its quadrupole couplings missed 83 measured ones of various elements, three of them Sb's, by 10% in the median."}, "notes": ["The parameters are for atoms at rest. Velocities are for the γ ray of 37.13 keV. The coupling is eQVzz, for the ground level's tabulated quadrupole moment Q of −543 mb (Stone, IAEA, INDC(NDS)-0833, 2021).", "The isomer shift is against InSb, from the density at the nucleus by a straight line that is fitted to the measured shifts of 16 sites. In our tests that line put InSb itself at +0.47 mm/s, and not at zero. How well it ranks similar crystals hasn't been tested.", "Spin–orbit coupling is left out, which can move the gradients at and beside Sb. In our tests it moved some heavy elements' by next to nothing, and Bi's in Bi₂Se₃ by over half."], "structure": {"cell": {"a": 3.957, "c": 7.058}, "sites": [["Pd", "1a", 0, 0, 0], ["Pd", "4i", 0, 0.5, 0.3016], ["Sb", "1c", 0.5, 0.5, 0], ["P", "1b", 0, 0, 0.5]], "relaxed_in": "r²SCAN", "starting_structure": "a calculated one, made by putting other elements into a structure from the Materials Project or the Crystallography Open Database and relaxing it with the learned potential PET-OMat"}, "values": {"sites": {"Sb": {"isomer_shift_mm_per_s": 0.83, "quadrupole_coupling_mm_per_s": -2.27, "Vzz_1e21_V_per_m2": 5.18, "asymmetry": 0, "Vzz_axis": "along c"}}}, "ground_state": {"method": "r²SCAN", "program": "dft", "energy_above_hull_meV_per_atom": 8, "magnetic_order": "none"}, "notes_on_the_results": {"notes": ["By Löwdin's projections, Sb's valence shell holds 1.61 s and 3.35 p electrons, of which the p orbital along the axis of Vzz holds 1.13 electrons, and the two across it 1.11 each on average. These counts move charge from anions to cations, so they compare only between sites with like neighbours, and to about 0.03 electron. In our tests an imbalance of under 0.2 electron followed the gradient poorly. In a few test crystals an s electron was worth about −19 mm/s of shift, and a p electron +1."]}, "run_times": {"this_property": ["r²SCAN single point with electric field gradients (7 atoms, 3,584 k-points): 12 s on 16 vCPUs (AMD EPYC).", "r²SCAN single point with electric field gradients (7 atoms, 1,690 k-points): 25 s on 4 vCPUs (AMD EPYC).", "r²SCAN single point (7 atoms, 810 k-points): 20 s on 4 vCPUs (AMD EPYC).", "Together these used 6.2 vCPU-minutes."]}}